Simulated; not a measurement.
{"formula": "SrRuN3", "space_group": "P2/m", "property": "Mössbauer parameters", "of": {"nucleus": "99Ru"}, "method": {"name": "r²SCAN", "program": "dft", "known_error": "In our tests its isomer shifts missed 11 measured ones by 0.06 mm/s on average, of a range of 1.9."}, "notes": ["The parameters are for atoms at rest. Velocities are for the γ ray of 89.4 keV. The coupling is eQVzz, for the excited level's tabulated quadrupole moment Q of +231 mb (Stone, IAEA, INDC(NDS)-0833, 2021).", "The isomer shift is against Ru metal, from the density at the nucleus by a straight line that is fitted to the measured shifts of 11 sites. Four of those are complex ions, which we calculated in salts of our own choice. We haven't compared this nucleus's calculated couplings with measured ones."], "values": {"sites": {"Ru": {"isomer_shift_mm_per_s": -0.06, "quadrupole_coupling_mm_per_s": -0.81, "Vzz_1e21_V_per_m2": -10.5, "asymmetry": 0.67, "Vzz_axis": "towards a neighbouring N"}}}, "structure": {"cell": {"a": 5.62, "b": 3.772, "c": 7.297, "beta": 109.15}, "sites": [["Sr", "2m", 0.1726, 0, 0.8025], ["Ru", "2n", 0.3186, 0.5, 0.1841], ["N", "1b", 0, 0.5, 0], ["N", "1e", 0.5, 0.5, 0], ["N", "2n", 0.2495, 0.5, 0.4156], ["N", "2n", 0.3002, 0.5, 0.5891]], "relaxed_in": "r²SCAN", "starting_structure": "a calculated one from the Alexandria database"}, "ground_state": {"method": "r²SCAN", "program": "dft", "energy_above_hull_meV_per_atom": 60, "magnetic_order": "none"}, "notes_on_the_results": {"notes": ["By Löwdin's projections, Ru's d orbitals hold 6.83 electrons, and dxy + dx²−y² − (dxz + dyz)/2 − dz² is +0.46, with z along the axis of Vzz. These counts move charge from anions to cations, so they compare only between sites with like neighbours, and to about 0.03 electron. A positive imbalance makes Vzz more positive, but uneven p orbitals, which aren't counted, often outweigh it."]}, "run_times": {"this_property": ["r²SCAN single point with electric field gradients, 2 runs (10 atoms): 13 s (1,296 k-points) and 21 s (2,640 k-points) on 16 vCPUs (AMD EPYC).", "r²SCAN single point (10 atoms, 616 k-points): 12 s on 16 vCPUs (AMD EPYC).", "Together these used 12 vCPU-minutes."]}}